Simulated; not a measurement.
{"formula": "LiTlPaSe3", "space_group": "P2_1/m", "property": "magnetic ground state among collinear orders", "method": {"name": "r²SCAN+rVV10", "program": "dft", "known_error": "On compounds of Ce, Yb and the actinides in our tests, it told rightly whether a magnet has a net moment or is an antiferromagnet in 29 of 41, and gave moments to 30 of 43 that have no magnetic order. Its competing phases and elements may have used any of our builds. Put on one zero, their energies agreed within 0.13 meV per atom in nine of ten, but about one magnetic run in fifty ended in another state."}, "notes": ["The moments are spins alone, and a site's is that within a sphere whose radius is about 0.4 of its atom's shortest bond.", "The values with spin–orbit coupling rest on a further run, with no atom moved and the spins started along c. All the others leave it out.", "Few compounds of Pa have been made, so a missing competing phase is likelier than usual.", "A partly filled 5f shell has several states in r²SCAN, and a calculation can end in one that is up to 0.1 eV per atom above the lowest, with another gap and another ranking of the magnetic orders.", "The moments on protactinium are the spins alone, without the orbital moment, which opposes the spin and is usually as large or larger. The real moments on protactinium, and their order, may be quite different, or they may vanish.", "The fillings of the 5f orbitals in these states weren't compared, so some of the difference between them may not be a coupling of the spins.", "r²SCAN puts the filled 5f levels of protactinium too high and the empty ones too low, so the real gap may be much wider than r²SCAN's.", "With spin–orbit coupling a gap in r²SCAN+rVV10 is usually too narrow, so it needn't be nearer the real one than the gap without."], "caution": "Some of these results are doubtful; see the notes after them.", "structure": {"cell": {"a": 8.896, "b": 4.255, "c": 9.257, "beta": 103.57}, "sites": [["Li", "2e", 0.0784, 0.25, 0.0923], ["Tl", "2e", 0.1956, 0.25, 0.7517], ["Pa", "2e", 0.6782, 0.25, 0.6592], ["Se", "2e", 0.1198, 0.25, 0.3757], ["Se", "2e", 0.5456, 0.25, 0.3374], ["Se", "2e", 0.7914, 0.25, 0.9655]], "relaxed_in": "r²SCAN+rVV10", "starting_structure": "a calculated one from the Alexandria database"}, "values": {"magnetic_order": "antiferromagnetic", "kind_of_order_is_decided_in_this_method": true, "net_moment_μB_per_formula_unit": 0.0, "site_moments_μB": {"Pa": [0.95, -0.95]}, "with_spin_orbit": {"sizes_of_spin_moments_μB": {"Pa": 0.86}}, "without_it_on_the_same_k_points": {"sizes_of_spin_moments_μB": {"Pa": 0.95}}, "list_of_orders": [{"order": "the ground state's order (spins opposed in all of the Pa–Pa pairs at 4.25 Å, half at 4.34 Å, half at 7.34 Å and half at 7.76 Å)", "energy_meV_per_magnetic_atom": -118}, {"order": "spins opposed in none of the Pa–Pa pairs at 4.25 Å, all at 4.34 Å, all at 7.34 Å and all at 7.76 Å", "energy_meV_per_magnetic_atom": -44}, {"order": "spins opposed in none of the Pa–Pa pairs at 4.25 Å, none at 4.34 Å, all at 7.34 Å and none at 7.76 Å", "energy_meV_per_magnetic_atom": -0.5}, {"order": "parallel spins", "energy_meV_per_magnetic_atom": 0}]}, "ground_state": {"method": "r²SCAN+rVV10", "program": "dft", "energy_above_hull_meV_per_atom": 38}, "notes_on_the_results": {"notes": ["By their coarse meshes of k-points, the list's energies can be several meV off.", "Spins are opposed in all of the Pa–Pa pairs at 4.25 Å and in half at 4.35 Å. The spins form alternating (012) layers, 3.1 Å apart.", "This is the lowest state found from ten collinear starts. The list's distances and energies, per Pa, are from rougher runs with fewer k-points, on the structure to which parallel spins first relaxed. With the two compared states relaxed and with the full k-points, this state lies 95 meV per Pa below parallel spins. The list leaves out further states, from +0.5 up. In the list, the states at −44, −0.5 and 0 are metals.", "The ground state's band edges weren't searched for again with spin–orbit coupling, so its gap with that may be too wide."]}}